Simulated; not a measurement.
{"formula": "C9H5N3", "space_group": "P2_1/c", "property": "point defect", "of": {"defect": "H vacancy", "site": ["H", "4e", 0.1634, 0.6002, 0.5685]}, "method": {"name": "HSE06 supercell at one k-point, with the atoms held where r²SCAN+rVV10 left them after a search in PBEsol, and corrected for its size", "program": "VASP 6.6.1, with our DFT code for the band gap and the permittivities, and pydefect 0.10.1 for the correction"}, "notes": ["Only the nearest neighbours are listed, so longer bonds may be left out.", "The remaining notes are on the crystal's structure and ground state.", "In a crystal of molecules, the gap in r²SCAN+rVV10 was typically 35 to 45% narrower than by G₀W₀ in our tests."], "caution": "Some of these results are doubtful; see the notes after them.", "structure": {"cell": {"a": 3.74, "b": 18.731, "c": 10.029, "beta": 92.03}, "sites": [["C", "4e", 0.0531, 0.1709, 0.4206], ["C", "4e", 0.1231, 0.1057, 0.4776], ["C", "4e", 0.1654, 0.2346, 0.4849], ["C", "4e", 0.3147, 0.1023, 0.6015], ["C", "4e", 0.3136, 0.6026, 0.6631], ["C", "4e", 0.3532, 0.233, 0.6048], ["C", "4e", 0.3509, 0.028, 0.1642], ["C", "4e", 0.4341, 0.167, 0.6653], ["C", "4e", 0.4354, 0.5389, 0.7265], ["H", "4e", 0.0303, 0.0564, 0.4315], ["H", "4e", 0.0947, 0.6743, 0.1741], ["H", "4e", 0.0989, 0.215, 0.9379], ["H", "4e", 0.1634, 0.6002, 0.5685], ["H", "4e", 0.4412, 0.2183, 0.1543], ["N", "4e", 0.2703, 0.0805, 0.1102], ["N", "4e", 0.3769, 0.6653, 0.7168], ["N", "4e", 0.3819, 0.0381, 0.6582]], "relaxed_in": "r²SCAN+rVV10", "starting_structure": "a measured one from the Crystallography Open Database"}, "values": {"host_band_gap_eV": 3.13, "stable_charges": [1, 0], "transition_levels": [{"charges": "+1/0", "above_valence_band_eV": 1.51, "below_conduction_band_eV": 1.61}]}, "ground_state": {"method": "r²SCAN+rVV10", "program": "our DFT code", "energy_above_hull_meV_per_atom": 285, "magnetic_order": "none"}, "notes_on_the_results": {"notes": ["Charges from +3 to −1 were calculated, in a supercell of 204 atoms whose images lie 10.8 Å apart. There, at one mean-value k-point, away from Γ, VASP relaxed eleven defect structures with PBEsol, and then, with r²SCAN+rVV10, the best at each charge that the defect held. A relaxation stops, often at its first step in the second functional, once it is predicted to gain under 4 meV more in the first or 8 meV in the second, and that gain is counted. One that runs out of steps may have up to 50 meV left. The size correction (after Kumagai and Oba) uses a static permittivity of 2.7 to 4.3 by axis. Of two sites it is on the one that is lowest at a charge of +1, by 2.19 eV in PBEsol. Its other charges were started only there, and on another site its levels may differ. Of the five sites that H has, only three were calculated.", "VASP then ran HSE06 on two of the defect's structures and on the perfect cell, with the atoms held. Those are the states that were stable in r²SCAN or might become so, and the hybrid hasn't tested any other charge. The valence-band top is the perfect cell's highest level, moved by r²SCAN's step from its k-point to the true top, and the gap of 3.1 eV is HSE06's by our DFT code.", "As the Fermi level rises through the gap, the defect's charge goes from +1 to 0. (+1/0) lies 1.51 eV above the valence-band top and 1.61 eV below the conduction-band bottom. No negative state was found to be stable in the gap.", "Counting from the valence-band top, the study from r²SCAN+rVV10's energies, in the same gap, has (+1/0) at 1.41 eV.", "At a charge of +1, one N atom nearby moves 1.5 Å towards the site, and then has 2 C at 1.17 to 1.39 Å, while one other N atom moves 0.9 Å. At a charge of 0, with one unpaired electron and 38% of the atoms' spin on one N and one C, one N atom nearby moves 1.4 Å towards the site, and then has 2 C at 1.21 to 1.37 Å, while one other N atom moves 0.8 Å.", "It didn't settle on every site, so a lower one may have been missed.", "HSE06 often makes so wide a gap too narrow, by a few tenths of an eV or, in the widest, by over 2 eV, so levels may lie further from one edge or both than is given, and one just inside the true gap may be missed."], "on_the_method": {"known_error": "This sort of defect wasn't checked systematically, but donors' levels deeper than 0.1 eV were 0.3 eV from measured ones on average, and anion vacancies' 0.5 eV."}}, "run_times": {"this_property": ["Our DFT code, r²SCAN single point, 2 runs (68 atoms): 14 s (16 k-points) and 38 s (54 k-points) on 16 vCPUs (Intel Xeon).", "Our DFT code, r²SCAN single point with band energies, 3 runs (68 atoms): from 13 s (28 k-points, bands at 4 k-points) to 19 s (16 k-points, bands at 12 k-points) on 16 vCPUs, summing to 49 s.", "Our DFT code, HSE06 single point with band energies (68 atoms, 12 k-points, bands at 2 k-points): 5.1 min on 32 vCPUs (Intel Xeon).", "Our DFT code, r²SCAN DFPT Γ-point phonons, permittivity and Born charges with their ground state (68 atoms, 20 k-points, further k-points of its own for the field's response): 2.5 min on 16 vCPUs (AMD EPYC).", "pydefect, finite-size charge corrections, 10 runs: 2 to 5 s each on 4 vCPUs (AMD EPYC), summing to 33 s.", "Its runs, timed or not, include those on the perfect crystal, and the semilocal search for the defect's structures."]}}